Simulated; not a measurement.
{"material": "Pt(001) on Ta₂O₅(110) (B-type pentoxide structure)", "family": "metal films on oxides and halides", "design": {"metal": "Pt(001)", "substrate": "Ta2O5(110)"}, "interface": "Pt(001) on Ta₂O₅(110) (B-type pentoxide structure)", "metal_structure": "fcc", "model": "A clean film on a clean face, at 0 K. It is strained to a common cell with at least six of its atoms to a layer, and never to a smaller one or a multiple of that, even where the two lattices match, so it usually meets the face at many different sites. The work of adhesion is the work to part them, or twice the metal's surface energy if that is less. The contact angle follows from it by the Young–Dupré equation.", "method": "r²SCAN+rVV10 with PAW at 450 eV, in the DFT code. The learned potential PET-MAD searched for the face's reconstruction and the film's placing, and DFT relaxed the lowest that it found, with the ceramic's lower half held and the film's outer layers rigid. There is no dipole correction. Each material's crystal and surface energy, and an insulator's band edges, were calculated once beforehand, and aren't among this design's timed runs.", "check_against_measurements": {"summary": "The work of adhesion was compared with published wetting, mostly read at second hand (Harding 1970, Ogino 1973, Li 1992, Gladkikh 2015, and others). Nearly all is of liquid drops, whose works were divided by 0.78, the median ratio of the liquids' measured tensions to the calculated surface energies. On 46 pairs, changes were 0.73 J/m² off, against 0.84 for predicting none, but changes of substrate alone were no better than predicting none, and Fe, Co and Ni on silica came out about 1 J/m² too low. So the least change is supported only for a change of metal. A single contact angle, fitted to all pairs, does better, at 0.60. Pairs that reacted in the laboratory were left out, though some are allowed here, such as Ti on MgO. The angle was not scored, and the height and the barrier are unchecked. Three pairs that were found later, on Y₂O₃ and BaTiO₃, were missed by 0.4 to 0.6 J/m², and leave those figures nearly as they are. Only 16 of the listed crystals were compared, so the rest are unchecked, as are films of Sb, Bi and compounds.", "properties": {"work of adhesion": {"bar": "missed, with an error in a change of 0.73 J/m² where at most 0.45 was allowed, and 73% of signs right where 80% were needed", "least_change_taken_as_resolved": "0.8 J/m²"}}, "failed": {"a work of adhesion's change between two substrates": "an error in a change of 0.68 J/m², against a bar of 0.45 and 0.60 for predicting no change"}}, "warnings": ["There is no Hubbard U, and no spin unless the metal is a magnet, so electrons that pass to the oxide's cations are poorly described."], "work_of_adhesion_J_per_m2": 1.18, "work_to_part_J_per_m2": 1.18, "work_to_part_before_sides_relax_J_per_m2": 1.58, "work_to_part_by_PET_MAD_J_per_m2": 0.65, "given_back_as_sides_relax_J_per_m2": {"film": 0.09, "ceramic": 0.3}, "contact_angle_degrees": 122, "metal_surface_energy_J_per_m2": 2.5, "ceramic_surface_energy_mean_of_both_faces_J_per_m2": 1.43, "first_layer_above_highest_ceramic_atom_angstrom": 2.13, "first_layer_to_nearest_ceramic_atom": {"Pt–O": {"least_angstrom": 2.12, "mean_angstrom": 2.83, "film_atoms": 10, "film_atoms_near_the_least": 4, "near_means_within_angstrom": 0.35}, "Pt–Ta": {"least_angstrom": 2.56, "mean_angstrom": 3.41, "film_atoms": 10, "film_atoms_near_the_least": 3, "near_means_within_angstrom": 0.35}}, "in_the_top_angstrom_of_a_cell_of_the_bare_face": "2 O and 1 Ta", "area_angstrom2": 73.3, "film_principal_strains": [-0.0113, -0.0374], "angle_as_laid_between_film_shortest_in_plane_bond_and_face_shortest_repeat_degrees": 14.4, "k_mesh": [4, 3, 1], "electron_barrier_with_HSE06_edges_eV": 2.28, "ceramic_HSE06_gap_on_its_mesh_eV": 4.79, "barrier_range_over_the_middle_atoms_eV": 0.73, "barrier_definition": "The bulk's HSE06 conduction edge, lined up on the electrostatic potential at the slab's middle atoms, less the slab's r²SCAN+rVV10 Fermi level. The range is the span of those atoms' line-ups. That span is between single sites of a thin, relaxed slab, and isn't the mean's error. In 173 test designs the innermost atoms alone moved the mean by at most about 0.25 eV.", "bulk_HSE06_and_r2SCAN_edges_seconds_on_16_CPUs": 100, "crystals": ["Ta₂O₅ is indexed in C2/c, with a = 12.782 Å, b = 4.846 Å, c = 5.512 Å, β = 104.2°, as DFT relaxed it. It started from the Crystallography Open Database's entry 1528678, of Nb2O5, which PET-MAD relaxed first."], "structure_relaxed_by_PET_MAD": {"cell_angstrom": [[3.944, 6.652, 0.0], [-7.081, 6.652, 0.0], [0.0, 0.0, 27.603]], "elements": ["O", "O", "Ta", "Ta", "O", "O", "O", "O", "O", "O", "Ta", "Ta", "O", "O", "O", "O", "Ta", "Ta", "O", "O", "O", "O", "O", "O", "Ta", "Ta", "O", "O", "O", "O", "Ta", "Ta", "O", "O", "O", "O", "O", "O", "Ta", "Ta", "O", "O", "O", "O", "Ta", "Ta", "O", "O", "O", "O", "O", "O", "Ta", "Ta", "O", "O", "Pt", "Pt", "Pt", "Pt", "Pt", "Pt", "Pt", "Pt", "Pt", "Pt", "Pt", "Pt", "Pt", "Pt", "Pt", "Pt", "Pt", "Pt", "Pt", "Pt", "Pt", "Pt", "Pt", "Pt", "Pt", "Pt", "Pt", "Pt", "Pt", "Pt", "Pt", "Pt", "Pt", "Pt", "Pt", "Pt", "Pt", "Pt", "Pt", "Pt"], "positions_angstrom": [[-0.274, 4.627, 5.5], [-1.843, 11.279, 5.5], [0.214, 2.833, 6.097], [-1.355, 9.485, 6.097], [0.276, 0.993, 5.628], [-1.292, 7.646, 5.628], [-4.356, 7.229, 6.55], [1.156, 7.229, 6.55], [-5.182, 9.727, 6.663], [0.33, 9.727, 6.663], [-0.492, 6.116, 6.748], [-6.004, 6.116, 6.748], [-2.522, 9.365, 7.479], [-0.954, 2.713, 7.479], [-3.576, 12.152, 7.644], [-2.007, 5.5, 7.644], [-4.186, 8.483, 7.968], [1.326, 8.483, 7.968], [0.696, 5.204, 8.106], [-4.816, 5.204, 8.106], [-5.988, 7.617, 8.439], [-0.476, 7.617, 8.439], [-3.198, 7.279, 9.082], [2.314, 7.279, 9.082], [2.202, 5.169, 9.203], [-3.31, 5.169, 9.203], [-4.515, 9.947, 9.241], [-2.947, 3.295, 9.241], [-0.175, 2.983, 10.242], [-1.722, 9.632, 10.247], [0.134, 1.154, 10.201], [-1.435, 7.805, 10.202], [-3.08, 12.267, 10.266], [-1.513, 5.611, 10.27], [1.282, 5.324, 10.951], [-4.218, 5.327, 10.963], [-5.364, 7.808, 11.211], [0.148, 7.804, 11.221], [-0.573, 4.462, 11.487], [-2.149, 11.113, 11.49], [-2.627, 7.448, 11.726], [2.881, 7.46, 11.72], [-3.706, 10.264, 12.182], [-2.135, 3.655, 12.25], [-4.25, 6.854, 12.472], [1.264, 6.856, 12.47], [0.513, 3.274, 12.842], [-1.034, 9.972, 12.874], [-0.346, 5.771, 12.839], [-5.883, 5.787, 12.82], [2.172, 5.46, 13.726], [-3.448, 5.527, 13.859], [-4.946, 10.146, 13.573], [-3.371, 3.569, 13.638], [-4.424, 8.223, 13.847], [1.081, 8.202, 13.872], [1.426, 7.694, 15.889], [-0.489, 4.001, 16.098], [-3.12, 3.539, 16.189], [-1.1, 6.662, 16.121], [-3.772, 6.142, 15.954], [-6.348, 5.326, 16.081], [-1.721, 9.332, 16.109], [-4.375, 8.905, 15.914], [0.152, 1.358, 16.112], [1.959, 5.096, 15.78], [-0.85, -0.315, 18.062], [1.154, 3.003, 18.064], [-1.458, 2.335, 18.114], [0.557, 5.648, 18.052], [-2.074, 5.038, 18.141], [-4.741, 4.352, 18.14], [-0.127, 8.303, 18.124], [-2.743, 7.67, 18.058], [-5.301, 6.993, 18.047], [-3.4, 10.324, 18.023], [1.5, 7.297, 20.14], [-0.472, 3.971, 20.14], [-3.072, 3.306, 20.14], [-1.1, 6.632, 20.14], [-3.699, 5.966, 20.14], [-6.298, 5.301, 20.14], [-1.727, 9.292, 20.14], [-4.326, 8.627, 20.14], [0.155, 1.31, 20.14], [2.127, 4.636, 20.14], [-0.831, -0.353, 22.103], [1.141, 2.973, 22.103], [-1.458, 2.308, 22.103], [0.514, 5.634, 22.103], [-2.086, 4.968, 22.103], [-4.685, 4.303, 22.103], [-0.114, 8.295, 22.103], [-2.713, 7.629, 22.103], [-5.312, 6.964, 22.103], [-3.34, 10.29, 22.103]]}, "structure_relaxed_by_DFT": {"cell_angstrom": [[3.944, 6.652, 0.0], [-7.081, 6.652, 0.0], [0.0, 0.0, 27.603]], "elements": ["O", "O", "Ta", "Ta", "O", "O", "O", "O", "O", "O", "Ta", "Ta", "O", "O", "O", "O", "Ta", "Ta", "O", "O", "O", "O", "O", "O", "Ta", "Ta", "O", "O", "O", "O", "Ta", "Ta", "O", "O", "O", "O", "O", "O", "Ta", "Ta", "O", "O", "O", "O", "Ta", "Ta", "O", "O", "O", "O", "O", "O", "Ta", "Ta", "O", "O", "Pt", "Pt", "Pt", "Pt", "Pt", "Pt", "Pt", "Pt", "Pt", "Pt", "Pt", "Pt", "Pt", "Pt", "Pt", "Pt", "Pt", "Pt", "Pt", "Pt", "Pt", "Pt", "Pt", "Pt", "Pt", "Pt", "Pt", "Pt", "Pt", "Pt", "Pt", "Pt", "Pt", "Pt", "Pt", "Pt", "Pt", "Pt", "Pt", "Pt"], "positions_angstrom": [[-0.274, 4.627, 5.5], [-1.843, 11.279, 5.5], [0.214, 2.833, 6.097], [-1.355, 9.485, 6.097], [0.276, 0.993, 5.628], [-1.292, 7.646, 5.628], [-4.356, 7.229, 6.55], [1.156, 7.229, 6.55], [-5.182, 9.727, 6.663], [0.33, 9.727, 6.663], [-0.492, 6.116, 6.748], [-6.004, 6.116, 6.748], [-2.522, 9.365, 7.479], [-0.954, 2.713, 7.479], [-3.576, 12.152, 7.644], [-2.007, 5.5, 7.644], [-4.186, 8.483, 7.968], [1.326, 8.483, 7.968], [0.696, 5.204, 8.106], [-4.816, 5.204, 8.106], [-5.988, 7.617, 8.439], [-0.476, 7.617, 8.439], [-3.198, 7.279, 9.082], [2.314, 7.279, 9.082], [2.202, 5.169, 9.203], [-3.31, 5.169, 9.203], [-4.515, 9.947, 9.241], [-2.947, 3.295, 9.241], [-0.162, 2.975, 10.222], [-1.716, 9.63, 10.221], [0.125, 1.142, 10.194], [-1.444, 7.8, 10.194], [-3.083, 12.259, 10.259], [-1.516, 5.604, 10.263], [1.27, 5.306, 10.941], [-4.232, 5.313, 10.953], [-5.384, 7.773, 11.216], [0.13, 7.772, 11.221], [-0.59, 4.439, 11.478], [-2.167, 11.089, 11.487], [-2.65, 7.444, 11.702], [2.858, 7.447, 11.7], [-3.729, 10.24, 12.139], [-2.15, 3.613, 12.193], [-4.248, 6.81, 12.462], [1.263, 6.811, 12.461], [0.483, 3.244, 12.829], [-1.081, 9.93, 12.848], [-0.372, 5.744, 12.834], [-5.91, 5.76, 12.824], [2.146, 5.416, 13.701], [-3.456, 5.464, 13.783], [-4.968, 10.108, 13.537], [-3.395, 3.494, 13.574], [-4.403, 8.198, 13.816], [1.063, 8.178, 13.827], [1.456, 7.6, 15.863], [-0.492, 4.063, 16.005], [-3.077, 3.481, 16.118], [-1.108, 6.722, 16.041], [-3.701, 6.073, 15.875], [-6.289, 5.401, 15.99], [-1.704, 9.393, 16.003], [-4.358, 8.857, 15.851], [0.142, 1.415, 16.026], [2.061, 4.996, 15.774], [-0.856, -0.259, 17.958], [1.153, 3.084, 17.957], [-1.456, 2.389, 18.034], [0.534, 5.725, 17.971], [-2.088, 5.097, 18.033], [-4.723, 4.419, 18.03], [-0.135, 8.37, 18.025], [-2.754, 7.736, 17.962], [-5.31, 7.062, 17.962], [-3.383, 10.393, 17.931], [1.484, 7.376, 20.007], [-0.488, 4.049, 20.007], [-3.087, 3.384, 20.007], [-1.116, 6.71, 20.007], [-3.715, 6.045, 20.007], [-6.314, 5.38, 20.007], [-1.743, 9.371, 20.007], [-4.342, 8.706, 20.007], [0.139, 1.388, 20.007], [2.111, 4.715, 20.007], [-0.847, -0.275, 21.97], [1.125, 3.052, 21.97], [-1.474, 2.386, 21.97], [0.498, 5.712, 21.97], [-2.101, 5.047, 21.97], [-4.701, 4.382, 21.97], [-0.13, 8.373, 21.97], [-2.729, 7.708, 21.97], [-5.328, 7.043, 21.97], [-3.356, 10.369, 21.97]]}, "run_times": ["search of a film's placings with PET-MAD (96 atoms): 126 s on 16 vCPUs (AMD EPYC).", "r²SCAN+rVV10 relaxation of a slab, 5 runs (40 to 96 atoms): 63 to 256 s each on 16 vCPUs (AMD EPYC, Intel Xeon).", "r²SCAN+rVV10 levels of a slab (96 atoms): 95 s on 16 vCPUs (AMD EPYC)."]}